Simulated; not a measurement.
{"material": "amorphous SiO₂/largely crystalline HfO₂ with an oxide layer of 50% Ag and 50% Tl", "family": "dipole layers between amorphous silica and largely crystalline hafnia", "design": {"dopant": "Ag", "codopant": "Tl", "share": 50}, "added_cations_1e14_per_cm2": {"Ag": 3.63, "Tl": 3.63}, "method": "Learned potentials made this structure. NEP89 quenched the two films, and PET-MAD relaxed them, and then, with every mass set to 25 u, melted the middle of the stack at 5000 K, held it at 3200 K for 4.5 ps, cooled it to 1400 K in 9 ps and then to 100 K, and relaxed it. r²SCAN at 500 eV (PAW, Γ point, dipole correction) then relaxed it for up to 12 steps, towards 0.12 eV/Å. Atoms tagged 0 stayed where the potentials put them, and those tagged 2 moved as one body. The undoped stacks' and crystalline oxides' values were calculated beforehand in the DFT code, with the same PAW files. A threshold shift is the vacuum step of a blank, which is the same stack with a layer of HfO₂, less this stack's.", "check_against_measurements": "This method missed its check: for six elements, differences between mean shifts were 0.32 V off, where 0.25 was allowed and predicting no change gives 0.44. That supports a large change's direction, and not its size. The other quantities are unchecked. No measured shift was compared for Ag. No measured shift was compared for Tl.", "limits": "There is no silicon channel, gate metal or fixed charge, and the layer was put at the interface by hand. The potentials have no explicit long-range electrostatics. PET-MAD's energies favour large dipoles more than r²SCAN's do, so it probably exaggerates differences between layers. The slab's free faces can set its gap. The melt's height is fixed by an assumed volume for each oxide, which the added thickness mostly repeats.", "note": "This is one small glass. Its step scatters from glass to glass by 0.6 to 1.2 V, depending on the layer, so only the mean of many is a prediction. A state's shares are as the DFT code divides it among the atoms, and another division would give other shares.", "zero_of_the_shifts": "The blank only adds HfO₂ to HfO₂, which should shift nothing, yet its vacuum step lies 0.26 ± 0.05 V from that of the stack with no layer, for an unknown cause. So the zero of these shifts is unsure by about that much, and those from the blank were mostly more negative than the measured ones.", "threshold_shift_of_all_cells_V": {"mean": -0.949, "standard_error": 0.081, "cells": 123, "mean_from_the_stack_with_no_layer": -0.672}, "r2SCAN": {"vacuum_step_hafnia_less_silica_eV": -1.115, "slab_gap_eV": 2.88, "highest_filled_state_shares": {"Si": 0.01, "O": 0.49, "Hf": 0.02, "Tl": 0.01, "Ag": 0.46}, "lowest_empty_state_shares": {"Si": 0.02, "O": 0.4, "Hf": 0.04, "Tl": 0.18, "Ag": 0.36}, "threshold_shift_V": -0.133, "largest_force_left_eV_per_angstrom": 0.118, "dopants": {"Ag": {"effective_coordination_number": 3.06, "oxygen_bond_angstrom": 2.27, "share_of_its_oxygens_on_Si": 0.6, "share_of_its_oxygens_on_Hf": 0.6}, "Tl": {"effective_coordination_number": 3.39, "oxygen_bond_angstrom": 2.647, "share_of_its_oxygens_on_Si": 0.73, "share_of_its_oxygens_on_Hf": 0.64}}, "Si_O_Si_bridges": 43, "oxygens_on_one_Si": 11, "O_O_bonds": 0}, "structure_from_the_learned_potentials": {"cell_angstrom": [10.5, 10.5, 29.0], "elements": "Si O O O O O O Si O Si O O Si O Si Si O O O O O O O Si O Si Si Si O Si O O Si O Si O O O Si Si O O O O O O Si Si O O O O O O Si Si O O O O O Si Si O O O O Si O Si O Si Hf O O Hf O O Hf Hf Hf O O Hf O O Hf O O O O O O Hf Hf O O Hf O O O O O O O O Hf O O Hf O O Hf Hf O O Hf O O O O O O Hf O Hf O O O Hf O O O Hf Hf Hf Hf O O O O O Hf Hf Tl Tl O Ag O O Ag Tl O Tl Ag Ag", "tags": "111010101010111010011001010101100011111010010110000111001101001101000001211112221112221121212212111211121112221221221211222121111212212121212222111111111111", "positions_angstrom": [[9.81, 2.605, 10.192], [2.888, 10.319, 11.334], [0.72, 7.682, 16.866], [4.388, 4.452, 6.233], [2.406, 7.697, 11.749], [7.135, 4.186, 6.166], [2.065, 2.365, 12.022], [8.097, 5.47, 6.542], [7.101, 2.3, 12.437], [2.338, 1.19, 5.977], [6.331, 1.341, 9.986], [5.652, 2.505, 7.61], [5.68, 7.024, 9.778], [6.988, 6.007, 10.231], [0.269, 6.147, 17.192], [0.326, 8.301, 8.602], [8.34, 9.401, 11.726], [5.387, 7.601, 8.211], [7.51, 8.94, 7.144], [6.04, 10.35, 12.211], [3.744, 8.098, 17.061], [2.685, 3.723, 7.945], [7.8, 0.941, 7.735], [1.339, 3.837, 12.04], [9.202, 10.196, 5.589], [6.104, 1.358, 11.614], [0.176, 9.542, 5.92], [3.119, 6.218, 11.569], [9.549, 5.746, 5.841], [3.175, 1.422, 11.329], [2.502, 7.261, 15.106], [5.148, 8.707, 5.949], [6.307, 1.23, 8.382], [0.181, 9.492, 7.534], [1.882, 9.058, 11.045], [2.074, 4.997, 11.118], [9.583, 8.702, 9.601], [4.318, 6.389, 10.449], [7.485, 4.788, 9.256], [5.132, 10.328, 6.205], [0.67, 5.21, 15.956], [1.743, 5.409, 6.005], [5.978, 4.854, 8.447], [3.607, 5.797, 13.047], [0.517, 6.892, 7.812], [3.314, 1.865, 9.772], [2.212, 8.409, 16.376], [0.481, 6.482, 6.238], [0.49, 7.967, 5.452], [2.345, 2.781, 5.52], [3.814, 0.568, 5.66], [6.117, 8.354, 10.59], [1.673, 8.617, 9.486], [10.295, 3.452, 11.538], [2.765, 4.144, 6.375], [6.256, 7.944, 6.88], [8.383, 3.466, 9.801], [6.608, 7.952, 13.21], [8.501, 5.274, 8.117], [4.583, 1.86, 11.964], [6.557, 0.323, 5.542], [7.849, 10.387, 6.473], [6.787, 8.935, 11.946], [0.451, 9.608, 11.602], [1.267, 0.123, 5.348], [0.704, 2.613, 9.308], [5.297, 0.058, 7.831], [2.272, 2.344, 8.691], [1.971, 1.234, 7.561], [5.749, 4.013, 7.056], [7.004, 6.656, 6.262], [9.562, 9.855, 10.788], [10.031, 2.219, 23.217], [2.634, 0.373, 20.012], [7.647, 4.38, 19.878], [3.521, 2.152, 19.527], [9.771, 8.009, 19.475], [3.634, 3.968, 23.644], [2.191, 7.467, 22.122], [4.782, 5.716, 23.21], [2.499, 5.306, 14.933], [9.458, 0.994, 10.449], [2.267, 7.676, 19.963], [10.03, 5.718, 23.225], [6.031, 5.717, 21.625], [6.073, 0.466, 23.591], [9.359, 2.019, 19.756], [2.34, 3.881, 20.064], [8.882, 7.47, 23.652], [4.608, 4.249, 19.199], [8.885, 0.475, 23.652], [7.775, 0.536, 20.007], [8.883, 3.967, 23.647], [4.78, 9.214, 23.215], [7.917, 9.099, 19.289], [0.781, 9.212, 21.64], [6.049, 0.301, 16.049], [4.531, 3.847, 17.048], [10.456, 0.488, 19.336], [0.824, 3.97, 23.59], [6.308, 5.282, 17.419], [5.902, 9.382, 18.714], [8.448, 2.274, 17.983], [3.309, 9.215, 21.828], [7.469, 7.141, 19.941], [8.346, 4.027, 15.198], [0.852, 9.224, 19.476], [8.561, 2.22, 21.828], [0.825, 0.468, 23.59], [7.447, 7.469, 22.118], [4.088, 4.103, 15.134], [3.633, 7.466, 23.642], [10.032, 9.218, 23.227], [2.853, 5.636, 19.193], [8.56, 9.221, 21.841], [3.305, 5.717, 21.827], [6.717, 0.906, 17.834], [0.788, 2.217, 21.634], [1.234, 4.387, 13.543], [5.246, 1.445, 19.033], [0.779, 5.721, 21.638], [3.312, 2.216, 21.833], [6.074, 3.973, 23.59], [3.992, 8.813, 18.87], [3.634, 0.465, 23.646], [6.098, 5.64, 19.407], [2.078, 9.458, 17.931], [2.094, 9.747, 15.419], [3.193, 2.449, 17.589], [7.448, 0.47, 22.124], [0.847, 5.828, 18.692], [8.559, 5.72, 21.837], [6.073, 7.463, 23.586], [9.501, 5.688, 19.772], [7.444, 3.97, 22.118], [7.883, 4.037, 17.04], [4.78, 2.217, 23.223], [9.177, 5.752, 17.637], [6.034, 2.223, 21.64], [3.086, 5.339, 17.232], [0.824, 7.469, 23.6], [6.034, 9.213, 21.633], [2.196, 3.966, 22.118], [2.197, 0.466, 22.119], [1.076, 1.153, 16.597], [5.982, 4.772, 13.33], [6.266, 2.768, 16.792], [6.752, 9.108, 15.016], [8.183, 9.887, 17.588], [10.088, 3.842, 19.802], [4.057, 10.454, 15.55], [9.47, 5.878, 14.01], [4.542, 6.934, 19.4], [9.247, 2.073, 13.863], [4.431, 7.914, 14.085], [6.312, 1.84, 14.485]]}, "structure_after_r2SCAN": {"cell_angstrom": [10.5, 10.5, 29.0], "elements": "Si O O O O O O Si O Si O O Si O Si Si O O O O O O O Si O Si Si Si O Si O O Si O Si O O O Si Si O O O O O O Si Si O O O O O O Si Si O O O O O Si Si O O O O Si O Si O Si Hf O O Hf O O Hf Hf Hf O O Hf O O Hf O O O O O O Hf Hf O O Hf O O O O O O O O Hf O O Hf O O Hf Hf O O Hf O O O O O O Hf O Hf O O O Hf O O O Hf Hf Hf Hf O O O O O Hf Hf Tl Tl O Ag O O Ag Tl O Tl Ag Ag", "tags": "111010101010111010011001010101100011111010010110000111001101001101000001211112221112221121212212111211121112221221221211222121111212212121212222111111111111", "positions_angstrom": [[9.83, 2.623, 10.201], [2.944, 10.259, 11.291], [0.949, 7.851, 16.682], [4.388, 4.452, 6.233], [2.372, 7.628, 11.69], [7.135, 4.186, 6.166], [2.054, 2.284, 11.971], [8.097, 5.47, 6.542], [7.089, 2.407, 12.334], [2.338, 1.19, 5.977], [6.339, 1.316, 9.973], [5.652, 2.505, 7.61], [5.696, 7.062, 9.783], [7.0, 6.029, 10.216], [0.48, 6.312, 16.971], [0.326, 8.301, 8.602], [8.387, 9.427, 11.719], [5.387, 7.601, 8.211], [7.51, 8.94, 7.144], [6.115, 10.396, 12.244], [3.997, 8.232, 16.828], [2.685, 3.723, 7.945], [7.8, 0.941, 7.735], [1.404, 3.791, 11.998], [9.202, 10.196, 5.589], [6.123, 1.381, 11.596], [0.176, 9.542, 5.92], [3.147, 6.189, 11.496], [9.549, 5.746, 5.841], [3.19, 1.366, 11.292], [2.73, 7.337, 14.933], [5.148, 8.707, 5.949], [6.307, 1.23, 8.382], [0.181, 9.492, 7.534], [1.907, 9.024, 11.021], [2.139, 4.936, 11.05], [9.593, 8.703, 9.601], [4.329, 6.405, 10.378], [7.487, 4.792, 9.259], [5.132, 10.328, 6.205], [0.884, 5.368, 15.757], [1.743, 5.409, 6.005], [5.978, 4.854, 8.447], [3.737, 5.797, 12.933], [0.517, 6.892, 7.812], [3.326, 1.836, 9.743], [2.461, 8.549, 16.142], [0.481, 6.482, 6.238], [0.49, 7.967, 5.452], [2.345, 2.781, 5.52], [3.814, 0.568, 5.66], [6.137, 8.358, 10.651], [1.684, 8.62, 9.454], [10.337, 3.468, 11.532], [2.765, 4.144, 6.375], [6.256, 7.944, 6.88], [8.399, 3.484, 9.805], [6.742, 8.023, 13.274], [8.501, 5.274, 8.117], [4.583, 1.832, 11.931], [6.557, 0.323, 5.542], [7.849, 10.387, 6.473], [6.844, 8.979, 11.985], [0.492, 9.612, 11.576], [1.267, 0.123, 5.348], [0.713, 2.623, 9.299], [5.297, 0.058, 7.831], [2.272, 2.344, 8.691], [1.971, 1.234, 7.561], [5.749, 4.013, 7.056], [7.004, 6.656, 6.262], [9.599, 9.871, 10.778], [10.27, 2.309, 22.916], [2.988, 0.423, 19.712], [7.878, 4.508, 19.569], [3.793, 2.253, 19.266], [9.976, 8.113, 19.183], [3.873, 4.058, 23.343], [2.43, 7.556, 21.821], [5.021, 5.806, 22.909], [2.731, 5.366, 14.78], [9.485, 1.007, 10.441], [2.488, 7.785, 19.677], [10.269, 5.808, 22.925], [6.27, 5.807, 21.324], [6.312, 0.556, 23.29], [9.597, 2.089, 19.444], [2.579, 3.98, 19.775], [9.121, 7.559, 23.352], [4.848, 4.378, 18.97], [9.124, 0.565, 23.351], [8.034, 0.61, 19.693], [9.122, 4.057, 23.346], [5.019, 9.304, 22.915], [8.13, 9.188, 18.974], [1.02, 9.302, 21.34], [6.31, 0.474, 15.669], [4.794, 3.929, 16.845], [10.726, 0.576, 19.056], [1.064, 4.06, 23.289], [6.539, 5.406, 17.147], [6.114, 9.555, 18.41], [8.706, 2.335, 17.668], [3.548, 9.305, 21.527], [7.681, 7.269, 19.668], [8.603, 4.163, 14.987], [1.071, 9.289, 19.152], [8.8, 2.31, 21.527], [1.064, 0.558, 23.29], [7.686, 7.558, 21.818], [4.311, 4.109, 14.936], [3.872, 7.556, 23.342], [10.271, 9.308, 22.927], [3.096, 5.753, 18.937], [8.799, 9.31, 21.54], [3.544, 5.807, 21.526], [6.934, 1.003, 17.458], [1.027, 2.307, 21.334], [1.41, 4.359, 13.492], [5.525, 1.643, 18.686], [1.018, 5.811, 21.338], [3.551, 2.305, 21.533], [6.313, 4.063, 23.29], [4.211, 8.974, 18.632], [3.873, 0.554, 23.346], [6.322, 5.779, 19.115], [2.329, 9.614, 17.64], [2.375, 9.846, 15.13], [3.403, 2.572, 17.359], [7.687, 0.56, 21.823], [1.086, 5.944, 18.446], [8.798, 5.81, 21.537], [6.312, 7.553, 23.286], [9.747, 5.77, 19.518], [7.684, 4.06, 21.818], [8.141, 4.16, 16.813], [5.019, 2.307, 22.922], [9.397, 5.907, 17.404], [6.273, 2.313, 21.339], [3.354, 5.447, 16.987], [1.063, 7.559, 23.299], [6.273, 9.303, 21.333], [2.435, 4.056, 21.817], [2.436, 0.556, 21.819], [1.384, 1.313, 16.18], [6.299, 5.123, 13.117], [6.538, 2.909, 16.531], [7.354, 8.943, 15.29], [8.387, 9.862, 17.204], [10.302, 3.922, 19.51], [4.35, 10.541, 15.214], [9.755, 5.929, 13.763], [4.779, 7.08, 19.147], [8.954, 1.895, 13.858], [4.768, 7.899, 14.209], [5.808, 2.345, 14.283]]}, "run_times": ["melt and quench of 2 cells with the learned potential PET-MAD, 64 runs (156 atoms): 1,989 to 6,281 s each on 4 vCPUs (AMD EPYC, Intel Xeon).", "r²SCAN relaxation, 124 runs (156 atoms): 122 to 889 s each on 16 vCPUs (AMD EPYC, Intel Xeon).", "HSE06 single point, 4 runs (156 atoms): 450 to 810 s each on 16 vCPUs (AMD EPYC, Intel Xeon)."]}